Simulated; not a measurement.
{"film": "amorphous In–Ga–Zn oxide (In:Ga:Zn = 2:1:3)", "defect": "an added H₂ molecule", "method": "Plane-wave PAW DFT in our DFT code, at the one k-point (¼, ¼, ¼) and at the film's own fixed lattice. r²SCAN found the structures, with the middle of a smooth cutoff at 330 eV in the searches and then at 540 eV. HSE06, DD-PBE0 and HISS are single points at those structures, at 510 eV. DD-PBE0 has 1/ε∞ = 0.26 of exact exchange, by the film's calculated ε∞, and HISS is a double range-separated hybrid. An even number of electrons was relaxed without spin, and then tested for a lower magnetic state in r²SCAN, but in the hybrids only at saddles with a narrow gap. \"HSE06, relaxed\" is no single point, but has each structure converged again in HSE06. At each charge DFT relaxed starting structures about the site, and for a full shell that stayed there a learned potential proposed more. The lowest form at the site was taken, which needn't be the lowest in the cell. Where hops were searched, it then settled, step by step, into any lower minimum that it reaches with its electrons kept, either over less than 0.2 eV or, if that minimum is no hop away, by a way no higher than its lowest hop. Values are for the settled form unless they say otherwise. Only intact H₂ was searched, and a split pair may lie lower. Its turning is treated as a harmonic vibration, which is crude in a wide void. A formation energy has the Fermi level at the conduction edge, counts O from ½O₂ and H from ½H₂ at rest, and has Kumagai and Oba's correction for a charge's images. A level (q/q′) is the Fermi level at which those charges tie. Levels are counted from the same method's conduction edge in the perfect cell, with its atoms at rest, so a negative one is in the gap and a positive one in the band. A hop moves an O or H by over 1.5 Å to another site, or changes what an H is bonded to. It keeps any trapped electrons at every minimum and saddle on its way, and in r²SCAN has a barrier back of at least 0.15 eV. Its barrier is r²SCAN's highest saddle over the start, with no zero-point energy or correction for images. Where it has several, those within 0.1 eV of that one were tested too, and some lower ones, as where its prefactor is large. Its rate adds the waiting time over any of them that lengthens the wait by a quarter or more in some method. An untested one may still be the slowest. A rate is along that one way, and counts no time in any minimum but the start. A hop's end may fall further. A single hop may be undone, so these aren't the activation energies of diffusion. Rates are from harmonic transition-state theory with quantum modes and no thermal expansion, times Skodje and Truhlar's tunnelling factor for a parabolic barrier. A prefactor is one saddle's rate divided by exp(−barrier/kT), so it includes the zero-point energy, which the barrier leaves out. Every method's rate has r²SCAN's prefactor, in which any other mode within 15 cm⁻¹ of zero counts as 15. A site that has no such form, as one that traps nothing, has no value. A hop is a site's lowest of its sort in r²SCAN, even where the defect would sooner ionise. A site has no value where none of that sort was converged, and may have none where its search suggests a lower one, so those that have one needn't be typical. Nor has it one in a method in which the hop is shallow, with a filled level at its start or a counted saddle over the conduction edge or within 0.3 eV of it. Two sites of a cell that give the same values, as where they lead to one form, count once. Each quantity is over the sites that have it in all the methods shown, and a method that lacks over a fifth of its sites isn't shown. Sites are grouped by the metals about the vacant site, the hydroxyl's O or the hydride, and for a level about the O that was taken out.", "film's_making": "The film is modelled by 7 cubic, periodic and stoichiometric cells of 162 atoms, with no surface and no hydrogen of their own. A learned potential cooled each from a melt, at 10 K/ps from 1,900 to 700 K, at no pressure. 3 more of this film's cells were dropped for beginning to crystallise. r²SCAN relaxed the cells to zero pressure, though a cube keeps a shear stress of about 1 GPa, and aged them: it put a vacancy (neutral, and +2) or a proton at each O, or a hydride beside each metal atom, relaxed, undid that and relaxed again, and kept any form that was over 0.04 eV lower with no O–O or metal–metal bond. A wider search can still find lower ones. A sputtered or ALD film isn't made so, and its structure may differ.", "known_errors": {"levels": "At 34 sites r²SCAN's search was repeated with twice the effort and another seed. Of their 60 forms, 49 kept their energy within 0.05 eV. Seven came out lower, by up to 0.4 eV (about 30% of r²SCAN's gap), and four higher, by up to 0.75. Forms in five compositions were relaxed again in cells eight times as large, in r²SCAN at the lower cutoff and with no new search. Some bare vacancies then gave their electrons to the band, and fell by 0.4 to 1.5 eV (30% of r²SCAN's gap or more), so the small cell can hold forms that a film wouldn't. They were all three neutral ones whose filled level lay within 0.3 eV of the conduction edge, three of 13 from there to 0.7, and seven of nine at +1 within 0.6, but none of 13 deeper forms. With electrons kept at the defect, 39 levels moved by 0.05 eV (root mean square; 4% of that gap), and 81 formation energies by 0.06, but 20 others, in which more than five atoms move over 0.5 Å, by 0.18 (15%). At the same structures, 16 r²SCAN levels differed in VASP by 0.04 eV, and 40 formation energies by 0.07 (root mean squares; 3 and 5% of the gap). From each method's conduction edge, 29 levels lay on average 0.57 eV higher in r²SCAN than in the RPA with G₀W₀'s edge, and 0.40 higher in HSE06 (19 and 14% of G₀W₀'s gap). DD-PBE0's and HISS's differed from the RPA's by 2 and 5% of it (root mean squares), though their gaps are 17% wider.", "hops": "At 34 sites r²SCAN's search was repeated with twice the effort and another seed. Of their 50 lowest barriers, 37 stayed within 0.05 eV. The rest moved by a median of 24%, and three several-fold, mostly as the defect began in another form. At the full cutoff and with opposite finite differences, 12 hops' r²SCAN prefactors moved by 0.08 of a decade (root mean square; 20%), but the harmonic approximation itself wasn't tested. Converged again in cells eight times as large, in r²SCAN at the lower cutoff, 61 barriers moved by 0.10 eV (root mean square; 12% of their mean), and most where the defect rearranges the film widely. Nine more had saddles whose filled level lay over r²SCAN's conduction edge or within 0.3 eV of it, and at least four of those ionised. Even with their electrons kept at the defect, the nine fell by 25% on average (17% in HSE06 at those structures), and two by over 75%. At the same structures, 31 r²SCAN barriers differed in VASP by 0.05 eV (root mean square; 6%). Against the RPA at the same structures, 36 barriers of defects with H were on average 12% lower in r²SCAN, and 7 to 8% in HSE06 and DD-PBE0, while HISS's scattered by 12%. For 24 of bare vacancies, the root mean square difference was 5% in HSE06 and DD-PBE0, 10% in r²SCAN and 14% in HISS."}, "lab_check": {"levels": "We found no measured energy of H₂ in such a film, so that is unchecked. In crystalline ZnO, r²SCAN's harmonic H–H stretch was 1.4% under the one that measured lines imply.", "hops": "We found no measured barrier or rate that is known to be this defect's, so these values are unchecked. Models of films' anneals and transistors' drift that were built on like calculations have missed their tests against measurements."}, "density_g/cm³": 6.06, "sites": "7 in 7 cells, each chosen beside its cell's widest void", "mean_gap_eV": {"r²SCAN": 1.09, "HSE06": 2.19, "DD-PBE0": 2.98, "HISS": 3.1, "HSE06, relaxed": 2.25}, "the formation energy at charge 0, where H₂ stays whole, in eV": {"sites": 6, "mean": {"r²SCAN": 0.23, "HSE06": 0.33, "DD-PBE0": 0.32, "HISS": 0.26, "HSE06, relaxed": 0.34}, "standard_deviation": {"r²SCAN": 0.16, "HSE06": 0.16, "DD-PBE0": 0.16, "HISS": 0.15, "HSE06, relaxed": 0.16}, "least": {"r²SCAN": 0.05, "HSE06": 0.14, "DD-PBE0": 0.13, "HISS": 0.08, "HSE06, relaxed": 0.14}, "most": {"r²SCAN": 0.52, "HSE06": 0.62, "DD-PBE0": 0.61, "HISS": 0.53, "HSE06, relaxed": 0.63}}, "the barrier of the lowest hop found at charge 0 (from H₂ to one H on metal and a hydroxyl), in eV": {"sites": 6, "mean": {"r²SCAN": 0.51, "HSE06": 0.5, "DD-PBE0": 0.51, "HISS": 0.56, "HSE06, relaxed": 0.51}, "standard_deviation": {"r²SCAN": 0.2, "HSE06": 0.18, "DD-PBE0": 0.17, "HISS": 0.16, "HSE06, relaxed": 0.18}, "least": {"r²SCAN": 0.32, "HSE06": 0.34, "DD-PBE0": 0.35, "HISS": 0.4, "HSE06, relaxed": 0.34}, "most": {"r²SCAN": 0.82, "HSE06": 0.77, "DD-PBE0": 0.77, "HISS": 0.77, "HSE06, relaxed": 0.77}}, "log10 of the rate per second of the lowest hop found at charge 0 (from H₂ to one H on metal and a hydroxyl), at 100 °C": {"sites": 6, "mean": {"r²SCAN": 6.3, "HSE06": 6.4, "DD-PBE0": 6.3, "HISS": 5.6, "HSE06, relaxed": 6.3}, "standard_deviation": {"r²SCAN": 2.6, "HSE06": 2.3, "DD-PBE0": 2.3, "HISS": 2.1, "HSE06, relaxed": 2.3}}, "log10 of the rate per second of the lowest hop found at charge 0 (from H₂ to one H on metal and a hydroxyl), at 250 °C": {"sites": 6, "mean": {"r²SCAN": 8.0, "HSE06": 8.0, "DD-PBE0": 8.0, "HISS": 7.5, "HSE06, relaxed": 8.0}, "standard_deviation": {"r²SCAN": 1.9, "HSE06": 1.7, "DD-PBE0": 1.7, "HISS": 1.5, "HSE06, relaxed": 1.7}}, "log10 of the rate per second of the lowest hop found at charge 0 (from H₂ to one H on metal and a hydroxyl), at 400 °C": {"sites": 6, "mean": {"r²SCAN": 8.9, "HSE06": 9.0, "DD-PBE0": 8.9, "HISS": 8.5, "HSE06, relaxed": 8.9}, "standard_deviation": {"r²SCAN": 1.5, "HSE06": 1.4, "DD-PBE0": 1.3, "HISS": 1.2, "HSE06, relaxed": 1.4}}, "the barrier of the lowest hop found at charge 0 (H₂ moves to another place), in eV": {"sites": 6, "mean": {"r²SCAN": 1.03, "HSE06": 1.03, "DD-PBE0": 1.03, "HISS": 1.04, "HSE06, relaxed": 1.03}, "standard_deviation": {"r²SCAN": 0.36, "HSE06": 0.37, "DD-PBE0": 0.37, "HISS": 0.39, "HSE06, relaxed": 0.37}, "least": {"r²SCAN": 0.5, "HSE06": 0.48, "DD-PBE0": 0.48, "HISS": 0.47, "HSE06, relaxed": 0.48}, "most": {"r²SCAN": 1.49, "HSE06": 1.49, "DD-PBE0": 1.49, "HISS": 1.5, "HSE06, relaxed": 1.49}}, "log10 of the rate per second of the lowest hop found at charge 0 (H₂ moves to another place), at 100 °C": {"sites": 6, "mean": {"r²SCAN": -1.8, "HSE06": -1.7, "DD-PBE0": -1.7, "HISS": -1.9, "HSE06, relaxed": -1.7}, "standard_deviation": {"r²SCAN": 5.2, "HSE06": 5.4, "DD-PBE0": 5.4, "HISS": 5.6, "HSE06, relaxed": 5.4}}, "log10 of the rate per second of the lowest hop found at charge 0 (H₂ moves to another place), at 250 °C": {"sites": 6, "mean": {"r²SCAN": 2.2, "HSE06": 2.3, "DD-PBE0": 2.3, "HISS": 2.2, "HSE06, relaxed": 2.3}, "standard_deviation": {"r²SCAN": 3.8, "HSE06": 3.9, "DD-PBE0": 3.9, "HISS": 4.0, "HSE06, relaxed": 3.9}}, "log10 of the rate per second of the lowest hop found at charge 0 (H₂ moves to another place), at 400 °C": {"sites": 6, "mean": {"r²SCAN": 4.5, "HSE06": 4.6, "DD-PBE0": 4.6, "HISS": 4.5, "HSE06, relaxed": 4.6}, "standard_deviation": {"r²SCAN": 3.0, "HSE06": 3.1, "DD-PBE0": 3.1, "HISS": 3.2, "HSE06, relaxed": 3.1}}}